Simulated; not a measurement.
{"formula": "Zr2Rh2Ag", "space_group": "P4/mbm", "property": "electric field gradients and quadrupole couplings", "method": {"name": "r²SCAN", "program": "dft", "known_error": "In our tests on 74 crystals, 83 quadrupole couplings of various elements lay typically 10% from the measured ones, and within 25% four times in five, though small ones can be far off."}, "notes": ["The gradients are for atoms at rest. Vzz is the tensor's principal value of largest size. A coupling is the size of eQVzz/h, for the isotope's tabulated quadrupole moment Q (Stone, IAEA, INDC(NDS)-0833, 2021)."], "caution": "Some of these results are doubtful; see the notes after them.", "values": {"sites": {"Zr": {"Vzz_1e21_V_per_m2": 5.05, "asymmetry": 0.6, "Vzz_axis": "at right angles to c", "isotope": "91Zr", "quadrupole_coupling_size_MHz": 21.5, "highest_NQR_line_MHz": 6.07}, "Rh": {"Vzz_1e21_V_per_m2": 6.03, "asymmetry": 0.79}, "Ag": {"Vzz_1e21_V_per_m2": 12.8, "asymmetry": 0.0}}}, "structure": {"cell": {"a": 7.532, "c": 3.199}, "sites": [["Zr", "4g", 0.1631, 0.6631, 0], ["Rh", "4h", 0.3637, 0.8637, 0.5], ["Ag", "2b", 0, 0, 0.5]], "relaxed_in": "r²SCAN", "starting_structure": "a calculated one from the Alexandria database"}, "ground_state": {"method": "r²SCAN", "program": "dft", "energy_above_hull_meV_per_atom": 74, "magnetic_order": "none"}, "notes_on_the_results": {"notes": ["At Rh and Ag, a coarser mesh of k-points may change the gradient by up to a quarter, or by 0.04 × 10²¹ V/m² where it is small."]}, "run_times": {"this_property": ["r²SCAN single point with electric field gradients (10 atoms, 2,176 k-points): 17 s on 16 vCPUs (AMD EPYC).", "r²SCAN single point with electric field gradients (10 atoms, 1,000 k-points): 37 s on 4 vCPUs (AMD EPYC).", "Together these used 7.0 vCPU-minutes."]}}